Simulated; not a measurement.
{"formula": "Y5Co2Si", "space_group": "I4/mcm", "property": "magnetic ground state among collinear orders", "method": {"name": "r²SCAN", "program": "dft", "known_error": "On metals of V to Ni other than oxides and halides in our tests, it told rightly whether a magnet has a net moment or is an antiferromagnet in 82 of 96, made strong magnets' net moments 14% too large on average, and gave moments to 13 of 22 that have no magnetic order. Its competing phases and elements may have used any of our builds. Put on one zero, their energies agreed within 0.13 meV per atom in nine of ten, but about one magnetic run in fifty ended in another state."}, "notes": ["The moments are spins alone, and a site's is that within a sphere whose radius is about 0.4 of its atom's shortest bond.", "A label such as Y2 counts that element's sites, in the structure's order.", "r²SCAN puts the magnetic metals Cr, Fe and Co too low in energy beside many of their compounds, so one that has been made can seem unstable, most of all where that element is among its competing phases.", "Plain r²SCAN's moments in the antiferromagnetic metals that we tested were about right where the measured ones are large, but 1 to 2 μB too high where those are about 2 μB or less. Plain r²SCAN also gives moments, small or large, to many metals that have no magnetic order."], "caution": "Some of these results are doubtful; see the notes after them.", "values": {"magnetic_order": "antiferromagnetic", "kind_of_order_is_decided_in_this_method": true, "net_moment_μB_per_formula_unit": 0.0, "site_moments_μB": {"Y2": [0.17, -0.17, 0.05, -0.05], "Co": [1.37, -1.37, 1.32, -1.32]}, "list_of_orders": [{"order": "the ground state's order (spins opposed in none of the Co–Co pairs at 2.25 Å, half at 4.25 Å and all at 7.08 Å)", "energy_meV_per_magnetic_atom": -47}, {"order": "spins opposed in none of the Co–Co pairs at 2.25 Å, half at 4.25 Å and none at 7.08 Å", "energy_meV_per_magnetic_atom": -36}, {"order": "parallel spins", "energy_meV_per_magnetic_atom": 0}, {"order": "spins opposed in none of the Co–Co pairs at 2.25 Å, all at 4.25 Å and all at 7.08 Å", "energy_meV_per_magnetic_atom": 13.0}, {"order": "spins opposed in all of the Co–Co pairs at 2.25 Å, half at 4.25 Å and half at 7.08 Å (0.7 μB on Co)", "energy_meV_per_magnetic_atom": 105}]}, "structure": {"cell": {"a": 7.419, "c": 13.709}, "sites": [["Y", "4c", 0, 0, 0], ["Y", "16l", 0.1701, 0.6701, 0.1419], ["Co", "8h", 0.393, 0.893, 0], ["Si", "4a", 0, 0, 0.25]], "relaxed_in": "r²SCAN", "starting_structure": "a calculated one from the Alexandria database"}, "ground_state": {"method": "r²SCAN", "program": "dft", "energy_above_hull_meV_per_atom": 52}, "notes_on_the_results": {"notes": ["By their coarse meshes of k-points, the list's energies can be several meV off.", "Spins are parallel out to 2.24 Å, and opposed in half of the Co–Co pairs at 4.27 Å and in all at 6.04 Å. The spins form alternating (110) layers, 1.1 to 3.0 Å apart.", "This is the lowest state found from ten collinear starts. The list's distances and energies, per Co, are from rougher runs with fewer k-points, on the structure relaxed from parallel spins. With the two compared states relaxed and with the full k-points, this state lies 48 meV per Co below parallel spins. The list leaves out further states, from +17.0 up."]}}